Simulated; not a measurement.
{"step": "SiI2CH2CHCH2* → CH2CHCH2* + SiI2*", "face": "CoSi(100)", "about": "Part of a network of reactions for the thermal atomic layer deposition of CoSi on itself. The slab was cut from the crystal at rev-vdW-DF2's lattice (a = 4.419 Å), and is 7.5 Å thick, with its lowest 50% of atoms held and Co and Si outermost. In rev-vdW-DF2 it had the lowest surface energy, by only 1 to 3%, of 29 endings of 6 low-index faces that aren't polar, each in its smallest cell, at chemical potentials midway between those of the film's equilibria with its two neighbouring solids. In rev-vdW-DF2's tests of this slab with Cl, CO and an adatom, a finer k-mesh than the energies' moved an energy of adsorption by up to 0.008 eV (0.5%), a wider cell (where the site was the same) by 0.005 eV (0.3%), and more held layers by 0.01 eV (0.7%), where the percentages are of those energies' mean size. The clean slab has no moment in rev-vdW-DF2, but r²SCAN+rVV10 has a magnetic state that is 20 meV an atom lower, which isn't used.", "method": "Plane-wave PAW DFT in our DFT code. rev-vdW-DF2 made the structures and vibrations, from starts that learned potentials proposed, and r²SCAN+rVV10, optB88-vdW and RPBE are single points on those structures. optB88-vdW is close kin to rev-vdW-DF2, so their agreement shows little, and RPBE has no dispersion, so it binds large fragments too weakly. A star marks what is adsorbed. Each fragment is alone in its cell on a clean face, where a film that grows is crowded and rough. Energies are electronic, with no zero-point energy unless they say so. The slab is Co48Si48, with its lowest 48 atoms held, in a cell of 1.17 nm² by 25 Å, with a dipole correction. Its k-mesh is 2×2 shifted for structures and 3×3 for energies, which are extrapolated from a Gaussian smearing of 0.2 eV. Each energy had a search for lower electronic states. rev-vdW-DF2's also tested for a magnet, and the other methods have spin only where it found one. Wavenumbers are with the slab held still, so by the reduced mass the stretch of a bond to one of its atoms is too low, by up to about half where that atom is much the lighter. Reactants and products are each at their lowest found, and apart, from runs that aren't among those timed here. Atoms count as bonded within 1.22 times the sum of their covalent radii plus 0.1 Å, and hollows of different stacking aren't told apart.", "search": "The learned potential PET-MAD began 18 scans and 40 guesses with the bonds half made, and refined the lowest, which it also tried at 24 other places. Another learned potential climbed from 32 copies of the lowest tops. A saddle from a separate search was tried too. DFT tried 2 of the lowest paths, and a lower one may exist. Moves between sites and conformers are taken to be faster than the step. One calculator jumped between all these structures, which is the likely cause of any warning on its trajectory's energy.", "known_errors": ["Against 15 barriers of small molecules on Ru, Rh, Ir and NiAl, derived from measurements (three are those of functionals that match molecular beams, one of them RPBE), the mean absolute error was 0.41 eV (46% of the mean size) in rev-vdW-DF2, 0.50 (55%) in r²SCAN+rVV10, 0.35 (39%) in optB88-vdW and 0.16 (18%) in RPBE. On average rev-vdW-DF2 put the 7 from the gas 0.56 eV (77%) too low, the 5 splittings on the surface 0.29 eV (31%) too low and the 3 recombinations 0.28 eV (22%) too high. In rev-vdW-DF2, 29 differences between them of over 0.2 eV (0.87 on average) were 58% off, and 86% had the right sign. So rev-vdW-DF2 missed our pass mark (0.2 eV and 25%, with differences under 50% off and 85% right in sign). RPBE met it. Trends between faces are barely tested. No measured case had a halogen, a precursor or a large ligand, or was on Mo or a silicide.", "A random 162 steps were searched again on PET-MAD alone, about three times as hard and from another seed. In rev-vdW-DF2 its top was over 0.1 eV lower (about 14% of a typical barrier) in 24, and that much higher in 11. Only 10 of the lower ones were converged saddles that lead to the products, and those were at most 0.5 eV lower.", "As a test of the program alone, VASP made r²SCAN+rVV10 single points on the same structures for 1099 steps of smaller fragments without spin. Its barriers differed from our DFT code's by a mean 0.004 eV (0.6% of their mean size), and by at most 0.03."], "outcome": "The top is a saddle that was converged on DFT's forces, with a negative curvature along its mode. DFT relaxations from its two sides gave the structures before and after it. Those could stop at 0.05 eV/Å, so either may be a shelf and no true minimum.", "top_above_the_reactants_eV": {"r²SCAN+rVV10": 0.75, "optB88-vdW": 0.78, "RPBE": 0.77}, "reaction_energy_eV": {"r²SCAN+rVV10": -0.4, "optB88-vdW": -0.22, "RPBE": -0.18, "signs": "agree"}, "rates": {"about": "By transition-state theory, at kT/h over the highest in free energy of the top and the two sides, with no tunnelling, diffusion or count of equivalent paths. Where two fragments meet, a constant is per site, and is to be multiplied by both coverages. The adsorbate's atoms vibrate harmonically on a rigid slab, with imaginary modes and those under 50 cm⁻¹ raised to that, which understates the entropy of what is loosely bound.", "°C": [200, 300, 400], "forward": {"rev-vdW-DF2_zero_point_change_to_the_top_eV": -0.03, "rev-vdW-DF2_prefactor_over_the_top_at_300_°C_per_s": "4.1e+12", "log10_rate_constant_per_s": {"rev-vdW-DF2": [5.2, 6.5, 7.5], "r²SCAN+rVV10": [4.9, 6.3, 7.3], "optB88-vdW": [4.6, 6.1, 7.1], "RPBE": [4.7, 6.1, 7.1], "range": [0.6, 0.4, 0.4], "range_without_RPBE": [0.6, 0.4, 0.4]}}, "backward": {"rev-vdW-DF2_zero_point_change_to_the_top_eV": -0.01, "rev-vdW-DF2_prefactor_over_the_top_at_300_°C_per_s": "2.3e+12", "log10_rate_constant_per_s": {"rev-vdW-DF2": [1.2, 3.1, 4.5], "r²SCAN+rVV10": [0.3, 2.4, 3.9], "optB88-vdW": [1.9, 3.7, 5.0], "RPBE": [2.4, 4.1, 5.4], "range": [2.1, 1.7, 1.5], "range_without_RPBE": [1.6, 1.3, 1.1]}}}, "in_rev-vdW-DF2": {"apart": {"SiI2CH2CHCH2*": "C to 1 Co (×2); Si to 1 Co; I to 1 Co", "CH2CHCH2*": "C to 1 Si; C to 1 Co (×2)", "SiI2*": "I to 1 Co; Si to 2 Co and 2 Si; I to 1 Co and 1 Si"}, "along_the_path": {"before": {"eV_against_the_top_on_the_structures_mesh": -0.62, "parting_C6–Si9_Å": 1.96, "bonded": "C to 1 Co (×2); Si to 1 Co and 1 Si; I to 1 Co"}, "top": {"eV_against_the_top_on_the_structures_mesh": 0.0, "parting_C6–Si9_Å": 2.5, "bonded": "C to 1 Co (×2); C to 1 Si; Si to 1 Co and 1 Si; I to 1 Co"}, "after": {"eV_against_the_top_on_the_structures_mesh": -0.27, "parting_C6–Si9_Å": 3.4, "bonded": "C to 1 Co (×2); C to 1 Si; Si to 1 Co and 1 Si; I to 1 Co"}}, "at_the_top": {"bonds_to_the_slab_Å": {"C1–Co(s)": [2.08], "C4–Co(s)": [2.08], "C6–Si(s)": [2.08], "Si9–Co(s)": [2.11], "Si9–Si(s)": [2.67], "I11–Co(s)": [2.6]}, "own_bonds_Å": {"C1–C4": 1.41, "C4–C6": 1.5, "Si9–I10": 2.51, "Si9–I11": 2.68}, "bader_charge_e": -0.45, "bader_charges_e": {"C1": -0.15, "C4": -0.13, "C6": -0.59, "Si9": 0.94, "I10": -0.42, "I11": -0.29}, "work_function_eV": {"clean": 4.79, "with_it": 4.62}, "d_band_centre_of_the_bonded_atoms_when_clean_eV": -1.05, "largest_move_of_a_slab_atom_Å": 0.17, "wavenumbers_cm-1": "144i 26 34 53 73 98 104 106 179 208 265 305 332 420 436 482 637 751 871 914 932 978 1076 1132 1209 1342 1383 1450 2893 2982 2997 3031 3092", "structure_Å": "C1 0.00 0.00 2.08; H2 0.19 1.04 2.36; H3 -0.98 -0.39 2.39; C4 1.09 -0.89 2.00; H5 2.10 -0.49 2.17; C6 0.96 -2.38 2.15; H7 -0.07 -2.75 2.09; H8 1.37 -2.71 3.12; Si9 2.95 -3.87 1.92; I10 3.95 -3.38 4.17; I11 1.28 -5.88 2.49; Co(s) 0.51 -0.29 0.09; Si(s) 1.52 -2.49 0.15; Co(s) 3.68 -3.53 -0.03; Co(s) 0.60 -6.54 0.06"}}, "doubts": ["Some of these results are doubtful; see the notes after them."], "notes_on_the_results": {"doubts": ["SiI2CH2CHCH2* has a pose 0.41 eV lower in rev-vdW-DF2 that counts as broken, though its Si–I distance is only 3.29 Å, so its energy depends on where a bond is taken to end."]}, "run_times": ["a search for a fragment's poses with the learned potential PET-MAD (107 atoms): 470 s on 16 vCPUs (AMD EPYC).", "a search for a step's saddles with the learned potential PET-MAD (107 atoms): 1,641 s on 16 vCPUs (AMD EPYC).", "rev-vdW-DF2 search for a saddle and its ends in our DFT code, with the learned potential PET-MAD choosing the steps, 3 runs (107 atoms): 318 to 421 s each on 16 vCPUs (AMD EPYC).", "rev-vdW-DF2 relaxation of a slab in our DFT code (96 atoms): 26 s on 16 vCPUs (AMD EPYC).", "rev-vdW-DF2 single point on a slab in our DFT code, with a search for lower electronic states, 3 runs (96 to 107 atoms): 18 to 499 s each on 16 vCPUs (AMD EPYC).", "r²SCAN+rVV10 single point on a slab in our DFT code, with a search for lower electronic states, 2 runs (96 to 107 atoms): 173 to 183 s each on 16 vCPUs (AMD EPYC).", "optB88-vdW single point on a slab in our DFT code, with a search for lower electronic states, 2 runs (96 to 107 atoms): 42 to 57 s each on 16 vCPUs (AMD EPYC).", "RPBE single point on a slab in our DFT code, with a search for lower electronic states, 2 runs (96 to 107 atoms): 36 to 52 s each on 16 vCPUs (AMD EPYC).", "searches for saddles and their ends with a learned potential, and not DFT (107 atoms): 41 s on one shared H100.", "rev-vdW-DF2 force constants of an adsorbate by finite differences in our DFT code, 2 runs (107 atoms): 540 to 551 s each on 16 vCPUs (AMD EPYC)."]}